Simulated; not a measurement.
{"film": "amorphous Ga₂O₃", "defect": "one added H", "method": "Plane-wave PAW DFT in VASP 6.6.1, with the potentials In_d, Ga_d_GW, Zn, O and H, at 450 eV, in a periodic amorphous cell of about 72 metal atoms, made self-consistent at the one k-point (¼, ¼, ¼). Each run begins with a rough one in PBEsol, which in a charged cell gives a BRMIX warning, as it starts from neutral atoms. Every run is a single point at a structure that r²SCAN relaxed in our DFT code, in a cell that a learned potential had quenched. A defect's structure is a minimum from a search about one site. It needn't be the lowest there, nor its charge the stable one. The cell has one defect for about 100 O, and a uniform background cancels any charge. Its O are matched to the perfect film's by the least movement, which also names any vacant site, and a distance from the defect is from the nearest of that site and its H. The O K edge is the absorption of X-rays by one O's 1s electron, in the dipole approximation, as the mean of three polarisations. The cell is made self-consistent, without spin, with a whole 1s electron or half of one taken from that O and from the cell, in the meta-GGA r²SCAN or LAK. With that density held, the empty levels are found at four special k-points. A line's energy is its level, plus the cost in total energy of the whole hole in the same functional, plus one constant for each method, which puts crystalline ZnO's highest peak at 537.6 eV, the median of seven published spectra, which span 1.1 eV. Lines are Gaussians, 1 eV wide at half height, and there are no vibrations or excitations of a second electron. Everything is for 528 to 548 eV. The edge is where the cross-section first reaches 0.25 Mb, the mean energy is weighted by it, and a peak is a maximum that stands out by 3% of the highest. An initial-state shift is the depth of r²SCAN's 1s level with no hole, less the mean in the perfect cell. For that, the levels of the half of the atoms that lie furthest from the defect are aligned with the perfect cell's. The O is the hydroxyl's, or at a vacancy the one within 4 Å whose level the vacancy changes most, up or down. It's compared with the O at the same site of the perfect film. A film's spectrum would be the mean over all its O. The initial-state shifts aren't corrected for the charged defect's periodic images or background. In, Ga and Zn count as bonded to O within 2.65, 2.35 and 2.5 Å, and to H within 2.45, 2.2 and 2.25, and H to O within 1.3. Sites with no such form, which can be most of them, give no value. Two sites that lead to one form count once, and a quantity is over those that have it in all its methods.", "film's_making": "The film is modelled by 8 cubic, periodic and stoichiometric cells of 180 atoms, with no surface and no hydrogen of their own. A learned potential cooled each from a melt, at 10 K/ps from 1,900 to 700 K, at no pressure. r²SCAN relaxed the cells to zero pressure, though a cube keeps a shear stress of about 1 GPa, and aged them: it put a vacancy (neutral, and +2) or a proton at each O, or a hydride beside each metal atom, relaxed, undid that and relaxed again, and kept any form that was over 0.04 eV lower with no O–O or metal–metal bond. A wider search can still find lower ones. A sputtered or ALD film isn't made so, and its structure may differ.", "known_errors": "At three sites in r²SCAN with a whole hole, a 3×3×3 mesh in place of the four k-points changed the cross-section by 1% on average, and moved the edge and peaks by at most 0.1 eV, though a faint peak can come or go. No larger cell was tried, and no second code has repeated a spectrum.", "lab_check": "Six measured peaks of crystalline β-Ga₂O₃, In₂O₃ and Mg(OH)₂ were compared with our nearest ones. On the scale that we had fixed beforehand, from the highest peaks of ZnO and MgO, r²SCAN's with a whole hole were 1.0 eV off on average, or 30% of the peaks' spacing, which misses our bar of 15%. That matched different peaks of MgO, so after seeing the spectra we set the scale here on ZnO alone. On it the miss is 0.5 eV (15%) with a whole hole in either functional, which is no fresh test. Half a hole does as well on the oxides, but gives no separate first peak in the hydroxide. The heights weren't checked, and we found no measured spectrum of a film like these or of a defect.", "summary_of": "O K edges", "density_g/cm³": 5.26, "cells": 8, "the change from the perfect film in the edge of a hydroxyl's O at charge +1, in eV": {"values": 31, "how_many_of_those_are_of_a_form_that": {"leaves a lasting rearrangement of the film": 8, "lies over another that a wider search found at its site": 2}, "mean": {"r²SCAN, whole hole": 1.72, "r²SCAN, half a hole": 1.86, "LAK, whole hole": 1.74}, "standard_deviation": {"r²SCAN, whole hole": 0.51, "r²SCAN, half a hole": 0.51, "LAK, whole hole": 0.54}, "least": {"r²SCAN, whole hole": 0.84, "r²SCAN, half a hole": 0.85, "LAK, whole hole": 0.82}, "most": {"r²SCAN, whole hole": 2.73, "r²SCAN, half a hole": 3.05, "LAK, whole hole": 2.92}, "mean_by_the_atom's_neighbours,_or_for_a_hydroxyl's_H_by_its_O's": {"Ga2 (26 values)": {"r²SCAN, whole hole": 1.75, "r²SCAN, half a hole": 1.91, "LAK, whole hole": 1.77}, "Ga3 (5 values)": {"r²SCAN, whole hole": 1.53, "r²SCAN, half a hole": 1.59, "LAK, whole hole": 1.58}}}, "the change from the perfect film in the mean energy of a hydroxyl's O at charge +1, in eV": {"values": 31, "how_many_of_those_are_of_a_form_that": {"leaves a lasting rearrangement of the film": 8, "lies over another that a wider search found at its site": 2}, "mean": {"r²SCAN, whole hole": 0.86, "r²SCAN, half a hole": 1.25, "LAK, whole hole": 0.88}, "standard_deviation": {"r²SCAN, whole hole": 0.27, "r²SCAN, half a hole": 0.31, "LAK, whole hole": 0.29}, "least": {"r²SCAN, whole hole": 0.26, "r²SCAN, half a hole": 0.74, "LAK, whole hole": 0.26}, "most": {"r²SCAN, whole hole": 1.26, "r²SCAN, half a hole": 1.8, "LAK, whole hole": 1.32}, "mean_by_the_atom's_neighbours,_or_for_a_hydroxyl's_H_by_its_O's": {"Ga2 (26 values)": {"r²SCAN, whole hole": 0.91, "r²SCAN, half a hole": 1.31, "LAK, whole hole": 0.93}, "Ga3 (5 values)": {"r²SCAN, whole hole": 0.63, "r²SCAN, half a hole": 0.91, "LAK, whole hole": 0.65}}}, "the edge of a hydroxyl's O at charge +1, in eV": {"values": 31, "how_many_of_those_are_of_a_form_that": {"leaves a lasting rearrangement of the film": 8, "lies over another that a wider search found at its site": 2}, "mean": {"r²SCAN, whole hole": 534.15, "r²SCAN, half a hole": 534.43, "LAK, whole hole": 534.14}, "standard_deviation": {"r²SCAN, whole hole": 0.33, "r²SCAN, half a hole": 0.37, "LAK, whole hole": 0.34}, "least": {"r²SCAN, whole hole": 533.24, "r²SCAN, half a hole": 533.74, "LAK, whole hole": 533.02}, "most": {"r²SCAN, whole hole": 534.66, "r²SCAN, half a hole": 535.21, "LAK, whole hole": 534.6}, "mean_by_the_atom's_neighbours,_or_for_a_hydroxyl's_H_by_its_O's": {"Ga2 (26 values)": {"r²SCAN, whole hole": 534.12, "r²SCAN, half a hole": 534.42, "LAK, whole hole": 534.09}, "Ga3 (5 values)": {"r²SCAN, whole hole": 534.33, "r²SCAN, half a hole": 534.5, "LAK, whole hole": 534.36}}}, "the mean energy of a hydroxyl's O at charge +1, in eV": {"values": 31, "how_many_of_those_are_of_a_form_that": {"leaves a lasting rearrangement of the film": 8, "lies over another that a wider search found at its site": 2}, "mean": {"r²SCAN, whole hole": 539.7, "r²SCAN, half a hole": 540.54, "LAK, whole hole": 539.7}, "standard_deviation": {"r²SCAN, whole hole": 0.24, "r²SCAN, half a hole": 0.23, "LAK, whole hole": 0.26}, "least": {"r²SCAN, whole hole": 539.18, "r²SCAN, half a hole": 540.04, "LAK, whole hole": 539.11}, "most": {"r²SCAN, whole hole": 540.16, "r²SCAN, half a hole": 540.9, "LAK, whole hole": 540.19}, "mean_by_the_atom's_neighbours,_or_for_a_hydroxyl's_H_by_its_O's": {"Ga2 (26 values)": {"r²SCAN, whole hole": 539.7, "r²SCAN, half a hole": 540.54, "LAK, whole hole": 539.69}, "Ga3 (5 values)": {"r²SCAN, whole hole": 539.7, "r²SCAN, half a hole": 540.5, "LAK, whole hole": 539.73}}}}